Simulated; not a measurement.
{"step": "SiH3CH3* → CH3* + SiH3*", "covered_by": "Si*, 18 in the cell, or 14.5 a nm²", "face": "tetragonal WSi₂(112)", "about": "Part of a network of reactions for the thermal atomic layer deposition of WSi2 on itself. The slab was cut from the crystal at rev-vdW-DF2's lattice (a = 3.226, c = 7.858 Å), and is 8.4 Å thick, with its lowest 57% of atoms held and Si outermost. In rev-vdW-DF2 it had the lowest surface energy of 19 endings of 9 low-index faces that aren't polar, each in its smallest cell, at chemical potentials midway between those of the film's equilibria with its two neighbouring solids. In rev-vdW-DF2's tests of this slab with Cl, CO and an adatom, a finer k-mesh than the energies' moved an energy of adsorption by up to 0.005 eV (0.3%), a wider cell (where the site was the same) by 0.04 eV (2.4%), and more held layers by 0.09 eV (5.5%), where the percentages are of those energies' mean size. Its outer atoms shift off their symmetric places, in patterns that lie within 0.02 eV a cell of one another. The film is taken to be this form of the crystal, though it may grow in another, or be amorphous.", "method": "Plane-wave PAW DFT in our DFT code. rev-vdW-DF2 made the structures and vibrations, from starts that learned potentials proposed, and r²SCAN+rVV10, optB88-vdW and RPBE are single points on those structures. optB88-vdW is close kin to rev-vdW-DF2, so their agreement shows little. RPBE has no dispersion, so it binds large fragments too weakly, to the slab and to each other. A star marks what is adsorbed. Energies are electronic, with no zero-point energy unless they say so. PET-MAD ran with D3 dispersion. The slab is W24Si60, with its lowest 48 atoms held, in a cell of 1.24 nm² by 27.5 Å, with a dipole correction. Its k-mesh is 2×2 shifted for structures and 3×3 for energies, which are extrapolated from a Gaussian smearing of 0.2 eV. Each energy had a search for lower electronic states. rev-vdW-DF2's also tested for a magnet, and the other methods have spin only where it found one. In a bond or a structure the slab's atoms are marked (s) and the layer's (l), and z is from the slab's highest atom under the layer alone. Atoms count as bonded within 1.22 times the sum of their covalent radii plus 0.1 Å, and hollows of different stacking aren't told apart. Wavenumbers are with the slab held still, so by the reduced mass the stretch of a bond to one of its atoms is too low, by up to about half where that atom is much the lighter. The layer is held still too, so the stretch of a heavy atom's bond to one of its light atoms can be several times too low. The layer serves as the surface. Its atoms stay near their places in the lowest arrangement found in which all touch the slab, and none of the slab's moves by over about 1.8 Å. Each energy is taken against that layer alone. Whatever the equation names is added to the whole layer. Whether such a layer would form, or last at a process's temperature, isn't tested here. Each reactant and product is at its lowest found, in a cell of its own with the whole layer. But SiH3CH3* was sought by landing the free molecule, so a lower form may lie behind a barrier. A path may pass through such a form, and the values still count from the given one.", "the_layer_alone_in_rev-vdW-DF2": {"copies_by_their_bonds": {"Si to 1 Si": 7, "Si to 2 Si and 1 W": 6, "Si to 2 Si": 2, "Si to 1 Si and 1 W": 1, "Si to 3 Si and 1 W": 1, "Si to 3 Si": 1}, "contacts_of_bonding_length_between_copies": {"Si–Si": 27}, "it_rebuilds_the_face": "It moves atoms of the slab by up to about 1.4 Å."}, "search": "The learned potential PET-MAD began 18 scans and 40 guesses with the bonds half made, and refined the lowest. DFT tried 2 of its lowest paths, and a lower one may exist. Moves between sites are taken to be faster than the step.", "known_errors": ["Against 15 barriers of small molecules on Ru, Rh, Ir and NiAl, derived from measurements (three are those of functionals that match molecular beams, one of them RPBE), the mean absolute error was 0.41 eV (46% of the mean size) in rev-vdW-DF2, 0.50 (55%) in r²SCAN+rVV10, 0.35 (39%) in optB88-vdW and 0.16 (18%) in RPBE. On average rev-vdW-DF2 put the 7 from the gas 0.56 eV (77%) too low, the 5 splittings on the surface 0.29 eV (31%) too low and the 3 recombinations 0.28 eV (22%) too high. In rev-vdW-DF2, 29 differences between them of over 0.2 eV (0.87 on average) were 58% off, and 86% had the right sign. So rev-vdW-DF2 missed our pass mark (0.2 eV and 25%, with differences under 50% off and 85% right in sign). RPBE met it. Trends between faces are barely tested. No measured case had a halogen, a precursor or a large ligand, or was on Mo or a silicide.", "That check is of clean faces. Among spectators only two values were checked, water's binding among O on Ru and CO's barrier to burning among O on Rh (with 0.44 of a layer, against the measured 0.5), and the mean absolute error was 0.18 eV (20% of the mean size) in rev-vdW-DF2, 0.33 (37%) in r²SCAN+rVV10, 0.18 (21%) in optB88-vdW and 0.27 (30%) in RPBE. These are too few for a pass.", "A lower arrangement may exist. A fragment that is no step's reactant has seldom had such a start.", "Of 161 random states and tops on covered faces, a search twice as long from another seed found one lower by over 0.1 eV for 29 (18%), by 1.12 eV at most, and only a higher one for 25. It found one for 1 of the 2 that had none.", "In 14 random cases with no spin in the narrower cells, VASP's r²SCAN+rVV10 gave the saddles' heights over their two ends within 0.008 eV of this program's on average (1.0% of their mean size), and 0.04 eV at worst."], "outcome": "The top is a saddle that was converged on DFT's forces, with a negative curvature along its mode. DFT relaxations from its two sides gave the structures before and after it. Those could stop at 0.05 eV/Å, so either may be a shelf and no true minimum.", "top_above_the_reactants_eV": {"covered": {"rev-vdW-DF2": 1.88, "r²SCAN+rVV10": 1.92, "optB88-vdW": 1.95, "RPBE": 1.97, "range": "0.09 eV, 5% of their mean size (0.07 eV without RPBE)"}, "clean": {"rev-vdW-DF2": 1.21, "r²SCAN+rVV10": 1.19, "optB88-vdW": 1.32, "RPBE": 1.45}}, "top_above_the_free_molecule_eV": {"clean": {"rev-vdW-DF2": 0.9, "r²SCAN+rVV10": 0.87, "optB88-vdW": 0.95, "RPBE": 1.6}}, "top_above_the_products_eV": {"covered": {"rev-vdW-DF2": 3.3, "r²SCAN+rVV10": 3.44, "optB88-vdW": 3.87, "RPBE": 3.26, "range": "0.61 eV, 18% of their mean size (0.57 eV without RPBE)"}}, "rates": {"about": "By transition-state theory, at kT/h over the highest in free energy of the top and the two sides, with no tunnelling, diffusion or count of equivalent paths. Where two fragments meet, a constant is per site, and is to be multiplied by both coverages. The adsorbate's atoms vibrate harmonically on a rigid slab, with imaginary modes and those under 50 cm⁻¹ raised to that, which understates the entropy of what is loosely bound. They leave out the layer's own vibrations and the entropy of its arrangements.", "°C": [200, 300, 400], "forward": {"rev-vdW-DF2_zero_point_change_to_the_top_eV": -0.09, "rev-vdW-DF2_prefactor_over_the_top_at_300_°C_per_s": "4.8e+11", "log10_rate_constant_per_s": {"rev-vdW-DF2": [-7.5, -4.1, -1.7], "r²SCAN+rVV10": [-7.9, -4.4, -2.0], "optB88-vdW": [-8.2, -4.7, -2.2], "RPBE": [-8.4, -4.9, -2.4], "range": [0.9, 0.8, 0.7], "range_without_RPBE": [0.7, 0.6, 0.5]}}}, "in_rev-vdW-DF2": {"apart": {"SiH3CH3*": "no bond to the slab", "CH3*": "C to 1 Si", "SiH3*": "Si to 1 Si"}, "along_the_path": {"before": {"eV_against_the_top_on_the_structures_mesh": -1.82, "parting_C1–Si5_Å": 1.88, "bonded": "no bond to the slab"}, "top": {"eV_against_the_top_on_the_structures_mesh": 0.0, "parting_C1–Si5_Å": 2.45, "bonded": "Si to 1 Si"}, "after": {"eV_against_the_top_on_the_structures_mesh": -2.31, "parting_C1–Si5_Å": 4.36, "bonded": "C to 1 Si; Si to 1 Si"}}, "at_the_top": {"bonds_to_the_slab_Å": {"Si5–Si(l)": [2.44]}, "own_bonds_Å": {"C1–H2": 1.09, "C1–H3": 1.09, "C1–H4": 1.09, "Si5–H6": 1.5, "Si5–H7": 1.53, "Si5–H8": 1.5}, "bader_charge_e": -0.05, "bader_charges_e": {"C1": -0.31, "H2": 0.02, "H3": 0.01, "H4": 0.04, "Si5": 2.06, "H6": -0.63, "H7": -0.63, "H8": -0.62}, "work_function_eV": {"the_layer_alone": 4.77, "with_it": 4.83}, "wavenumbers_cm-1": "383i 54 72 120 172 209 227 279 463 475 546 671 692 782 905 987 1327 1360 1928 2083 2116 2978 3132 3161", "structure_Å": "C1 0.00 0.00 3.79; H2 -0.50 -0.94 3.53; H3 0.48 0.58 3.01; H4 -0.41 0.56 4.63; Si5 2.16 -0.65 4.73; H6 2.33 0.83 4.85; H7 3.54 -1.10 5.22; H8 1.30 -1.35 5.75; Si(l) 2.61 -1.72 2.59"}}, "notes": ["SiH3CH3* is taken as it lands from the gas, with no full bond from its Si to the slab. A form with one may be much lower, and may be the one in which it lands on another face."], "doubts": ["Some of these results are doubtful; see the notes after them."], "notes_on_the_results": {"doubts": ["SiH3CH3* moves an atom of the slab or the layer by 1.22 Å, so it doesn't simply lie on the face as that was cut.", "In rev-vdW-DF2 1 of 6 starts of SiH3CH3* didn't stay as they were. The lowest of those moved an atom of the surface by 1.7 Å, 0.39 eV above the given state.", "CH3* moves distant atoms of the slab or the layer by up to 0.59 Å, so its energy may include a change of the face itself.", "In rev-vdW-DF2 1 of 4 starts of CH3* didn't stay as they were. The lowest of those moved an atom of the surface by 1.8 Å, 0.45 eV above the given state.", "SiH3* moves distant atoms of the slab or the layer by up to 0.58 Å, so its energy may include a change of the face itself.", "The top moves an atom of the slab or the layer by 1.27 Å, so it doesn't simply lie on the face as that was cut."]}, "run_times": ["a search for a fragment's layers with the learned potential PET-MAD (113 atoms): 3,032 s on 16 vCPUs (AMD EPYC).", "anneals by molecular dynamics, and relaxations with a learned potential, and not DFT (102 atoms): 103 s on one shared H100.", "relaxations with a learned potential, and not DFT (102 atoms): 2 s on one shared H100.", "rev-vdW-DF2 relaxation of a slab in our DFT code, 5 runs (102 atoms): 54 to 123 s each on 16 vCPUs (AMD EPYC).", "rev-vdW-DF2 single point on a slab in our DFT code, with a search for lower electronic states, 4 runs (102 to 110 atoms): 28 to 425 s each on 16 vCPUs (AMD EPYC, Intel Xeon).", "a search for a fragment's poses with the learned potential PET-MAD (110 atoms): 336 s on 16 vCPUs (Intel Xeon).", "a search for a step's saddles with the learned potential PET-MAD (110 atoms): 2,504 s on 16 vCPUs (Intel Xeon).", "rev-vdW-DF2 search for a saddle and its ends in our DFT code, with the learned potential PET-MAD choosing the steps (110 atoms): 693 s on 16 vCPUs (AMD EPYC).", "r²SCAN+rVV10 single point on a slab in our DFT code, with a search for lower electronic states, 2 runs (102 to 110 atoms): 154 to 284 s each on 16 vCPUs (AMD EPYC, Intel Xeon).", "optB88-vdW single point on a slab in our DFT code, with a search for lower electronic states, 2 runs (102 to 110 atoms): 45 to 46 s each on 16 vCPUs (AMD EPYC).", "RPBE single point on a slab in our DFT code, with a search for lower electronic states, 2 runs (102 to 110 atoms): 34 to 51 s each on 16 vCPUs (AMD EPYC).", "rev-vdW-DF2 force constants of an adsorbate by finite differences in our DFT code, 2 runs (110 atoms): 523 to 694 s each on 16 vCPUs (Intel Xeon)."]}